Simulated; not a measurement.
{"material": "amorphous SiO₂/largely crystalline HfO₂ with an oxide layer of 50% Hg and 50% La", "family": "dipole layers between amorphous silica and largely crystalline hafnia", "design": {"dopant": "La", "codopant": "Hg", "share": 50}, "added_cations_1e14_per_cm2": {"Hg": 3.63, "La": 3.63}, "method": "Learned potentials made this structure. NEP89 quenched the two films, and PET-MAD relaxed them, and then, with every mass set to 25 u, melted the middle of the stack at 5000 K, held it at 3200 K for 4.5 ps, cooled it to 1400 K in 9 ps and then to 100 K, and relaxed it. r²SCAN at 500 eV (PAW, Γ point, dipole correction) then relaxed it for up to 12 steps, towards 0.12 eV/Å. Atoms tagged 0 stayed where the potentials put them, and those tagged 2 moved as one body. The undoped stacks' and crystalline oxides' values were calculated beforehand in the DFT code, with the same PAW files. A threshold shift is the vacuum step of a blank, which is the same stack with a layer of HfO₂, less this stack's.", "check_against_measurements": "This method missed its check: for six elements, differences between mean shifts were 0.32 V off, where 0.25 was allowed and predicting no change gives 0.44. That supports a large change's direction, and not its size. The other quantities are unchecked. No measured shift was compared for Hg.", "limits": "There is no silicon channel, gate metal or fixed charge, and the layer was put at the interface by hand. The potentials have no explicit long-range electrostatics. PET-MAD's energies favour large dipoles more than r²SCAN's do, so it probably exaggerates differences between layers. The slab's free faces can set its gap. The melt's height is fixed by an assumed volume for each oxide, which the added thickness mostly repeats.", "note": "This is one small glass. Its step scatters from glass to glass by 0.6 to 1.2 V, depending on the layer, so only the mean of many is a prediction. A state's shares are as the DFT code divides it among the atoms, and another division would give other shares.", "zero_of_the_shifts": "The blank only adds HfO₂ to HfO₂, which should shift nothing, yet its vacuum step lies 0.26 ± 0.05 V from that of the stack with no layer, for an unknown cause. So the zero of these shifts is unsure by about that much, and those from the blank were mostly more negative than the measured ones.", "r2SCAN": {"vacuum_step_hafnia_less_silica_eV": 0.042, "slab_gap_eV": 1.839, "highest_filled_state_shares": {"O": 0.9, "Si": 0.01, "Hf": 0.01, "La": 0.01, "Hg": 0.07}, "lowest_empty_state_shares": {"O": 0.52, "Si": 0.04, "Hf": 0.01, "La": 0.01, "Hg": 0.42}, "threshold_shift_V": -1.46, "largest_force_left_eV_per_angstrom": 0.684, "dopants": {"Hg": {"effective_coordination_number": 3.59, "oxygen_bond_angstrom": 2.229, "share_of_its_oxygens_on_Si": 0.69, "share_of_its_oxygens_on_Hf": 0.38}, "La": {"effective_coordination_number": 5.97, "oxygen_bond_angstrom": 2.441, "share_of_its_oxygens_on_Si": 0.33, "share_of_its_oxygens_on_Hf": 0.75}}, "Si_O_Si_bridges": 41, "oxygens_on_one_Si": 14, "O_O_bonds": 0}, "structure_from_the_learned_potentials": {"cell_angstrom": [10.5, 10.5, 29.0], "elements": "O O O O O O Si O O O O O Si Si O O Si O O Si O O Si Si O O O Si O Si Si O O O O O Si O O O Si O O Si Si Si O Si Si Si Si Si O O Si Si O O O O O Si O O Si O O O O O O O Hf O Hf Hf O Hf Hf Hf O Hf O O O O O O O Hf Hf O Hf Hf O O O O Hf O O O Hf O O O O Hf O O O O O Hf O O O Hf Hf Hf O Hf O O O Hf Hf O O O O O O O O O O Hf Hf O O O Hf O La O O O La Hg La O O O Hg O Hg O La O Hg O", "tags": "110111010000111101000011111101010110011010100010111110011111100110000001211121212222122121212111212211212112111221112111122221221122122221211122111111111111111111", "positions_angstrom": [[9.485, 2.512, 11.551], [1.131, 8.259, 11.702], [5.738, 10.232, 6.121], [3.344, 5.956, 18.607], [3.06, 6.252, 13.553], [4.794, 1.166, 10.23], [6.43, 6.566, 7.35], [2.236, 3.514, 17.494], [1.25, 0.537, 7.235], [0.655, 1.933, 5.114], [3.642, 8.702, 6.56], [6.142, 5.999, 8.871], [3.134, 2.614, 12.821], [5.116, 6.868, 9.85], [10.072, 1.279, 8.877], [6.378, 10.182, 11.911], [0.728, 7.141, 7.751], [2.279, 1.835, 9.254], [9.621, 7.134, 5.204], [8.644, 1.46, 8.089], [10.139, 5.967, 7.508], [3.02, 0.403, 5.442], [3.261, 5.613, 12.101], [7.215, 3.164, 16.67], [7.548, 7.357, 11.936], [6.795, 2.287, 11.619], [9.159, 7.006, 16.121], [0.201, 1.659, 12.25], [0.461, 9.756, 5.009], [6.279, 8.484, 11.918], [0.999, 1.764, 8.271], [4.459, 6.065, 11.078], [2.16, 6.698, 7.098], [1.077, 7.41, 9.278], [7.954, 4.619, 11.092], [4.944, 6.432, 6.635], [1.363, 0.512, 5.618], [7.95, 2.478, 9.249], [9.174, 5.717, 13.248], [7.773, 0.113, 7.863], [3.45, 0.689, 9.471], [8.379, 9.39, 5.692], [0.029, 1.386, 13.834], [7.14, 9.61, 6.749], [4.124, 10.233, 6.499], [3.674, 7.267, 7.27], [4.459, 1.599, 12.689], [10.28, 2.947, 6.099], [0.821, 6.95, 10.782], [8.551, 6.034, 11.8], [1.652, 9.813, 11.623], [8.088, 2.989, 10.827], [1.703, 2.355, 12.089], [0.056, 8.493, 7.155], [9.87, 8.713, 5.702], [5.635, 1.104, 11.617], [2.194, 10.157, 13.102], [1.814, 5.781, 11.303], [3.644, 4.027, 12.251], [9.784, 6.491, 10.835], [7.12, 8.34, 15.236], [9.252, 5.818, 6.152], [8.962, 2.128, 6.637], [5.773, 8.232, 10.392], [8.656, 8.534, 15.754], [9.746, 4.379, 5.508], [3.961, 7.389, 8.866], [6.796, 8.162, 7.413], [7.65, 5.815, 6.557], [4.055, 0.388, 7.992], [0.745, 3.134, 7.414], [2.724, 10.041, 10.393], [5.176, 6.652, 22.461], [8.518, 4.213, 19.878], [4.767, 10.196, 18.374], [8.715, 5.715, 18.466], [5.175, 2.768, 23.934], [6.8, 8.389, 19.875], [3.425, 4.064, 23.564], [0.935, 10.09, 14.727], [1.676, 2.769, 23.937], [6.927, 9.315, 23.562], [10.426, 0.285, 22.176], [6.925, 2.814, 21.98], [7.239, 4.731, 17.274], [5.178, 8.02, 23.932], [5.175, 10.46, 23.986], [1.368, 0.694, 16.308], [3.424, 2.813, 21.979], [1.44, 5.353, 18.091], [3.426, 9.314, 23.562], [6.777, 10.057, 18.586], [6.923, 4.064, 23.564], [10.271, 3.046, 19.744], [7.152, 7.059, 18.338], [1.291, 4.361, 19.879], [3.426, 0.286, 22.172], [5.314, 1.699, 20.326], [8.674, 6.65, 22.462], [10.429, 8.065, 21.976], [9.778, 8.942, 14.55], [8.651, 1.609, 20.297], [10.426, 9.312, 23.563], [1.497, 1.63, 20.182], [3.427, 5.537, 22.175], [8.728, 6.826, 20.321], [2.764, 9.445, 18.843], [1.675, 6.65, 22.46], [8.612, 9.333, 20.067], [10.099, 4.271, 17.916], [10.266, 1.712, 18.161], [8.676, 8.019, 23.933], [8.675, 10.461, 23.991], [6.89, 2.86, 19.855], [4.942, 5.994, 16.143], [4.999, 9.313, 20.245], [10.426, 2.812, 21.982], [8.727, 0.231, 18.553], [10.338, 8.114, 19.903], [1.623, 0.581, 18.393], [7.36, 2.132, 17.973], [5.177, 1.401, 22.461], [3.427, 8.063, 21.977], [1.675, 5.21, 23.987], [5.175, 5.21, 23.989], [5.441, 5.998, 18.1], [1.675, 1.4, 22.464], [8.677, 2.77, 23.937], [1.227, 5.304, 15.991], [5.293, 6.767, 20.32], [8.672, 5.21, 23.99], [6.924, 5.536, 22.174], [1.658, 7.21, 20.375], [6.929, 8.065, 21.976], [1.675, 8.019, 23.931], [6.928, 0.288, 22.174], [1.676, 10.46, 23.989], [3.544, 7.819, 19.796], [10.424, 4.064, 23.566], [4.773, 8.043, 18.014], [4.777, 10.099, 16.307], [5.57, 4.24, 19.208], [8.678, 1.402, 22.465], [10.423, 5.537, 22.176], [4.366, 8.085, 15.143], [1.946, 8.463, 15.237], [0.152, 9.758, 18.818], [5.274, 8.136, 13.081], [0.233, 2.914, 15.996], [4.045, 1.274, 15.499], [3.458, 3.22, 19.608], [3.566, 1.301, 18.199], [0.336, 0.257, 11.412], [2.872, 2.688, 14.444], [7.244, 6.222, 14.714], [8.485, 2.967, 15.706], [3.51, 4.496, 15.725], [8.845, 9.746, 16.805], [0.556, 6.74, 14.431], [5.791, 2.941, 15.887], [6.408, 3.927, 13.779], [10.468, 6.804, 18.377]]}, "structure_after_r2SCAN": {"cell_angstrom": [10.5, 10.5, 29.0], "elements": "O O O O O O Si O O O O O Si Si O O Si O O Si O O Si Si O O O Si O Si Si O O O O O Si O O O Si O O Si Si Si O Si Si Si Si Si O O Si Si O O O O O Si O O Si O O O O O O O Hf O Hf Hf O Hf Hf Hf O Hf O O O O O O O Hf Hf O Hf Hf O O O O Hf O O O Hf O O O O Hf O O O O O Hf O O O Hf Hf Hf O Hf O O O Hf Hf O O O O O O O O O O Hf Hf O O O Hf O La O O O La Hg La O O O Hg O Hg O La O Hg O", "tags": "110111010000111101000011111101010110011010100010111110011111100110000001211121212222122121212111212211212112111221112111122221221122122221211122111111111111111111", "positions_angstrom": [[9.6, 2.545, 11.449], [1.384, 8.277, 11.667], [5.738, 10.232, 6.121], [3.553, 5.895, 18.33], [3.228, 6.133, 13.554], [4.912, 1.309, 10.137], [6.43, 6.566, 7.35], [2.461, 3.57, 17.262], [1.25, 0.537, 7.235], [0.655, 1.933, 5.114], [3.642, 8.702, 6.56], [6.142, 5.999, 8.871], [3.246, 2.599, 12.758], [5.153, 6.905, 9.834], [10.07, 1.286, 8.876], [6.502, 10.23, 11.792], [0.728, 7.141, 7.751], [2.298, 1.856, 9.232], [9.621, 7.134, 5.204], [8.644, 1.46, 8.089], [10.139, 5.967, 7.508], [3.02, 0.403, 5.442], [3.42, 5.56, 12.077], [7.369, 3.113, 16.478], [7.572, 7.351, 11.886], [6.948, 2.319, 11.644], [9.261, 7.041, 15.787], [0.328, 1.66, 12.155], [0.461, 9.756, 5.009], [6.329, 8.522, 11.854], [0.999, 1.764, 8.271], [4.613, 6.087, 11.096], [2.16, 6.698, 7.098], [0.926, 7.327, 9.32], [8.082, 4.666, 10.914], [4.944, 6.432, 6.635], [1.363, 0.512, 5.618], [7.944, 2.493, 9.208], [8.709, 5.381, 13.346], [7.773, 0.113, 7.863], [3.527, 0.778, 9.457], [8.379, 9.39, 5.692], [0.063, 1.41, 13.723], [7.14, 9.61, 6.749], [4.124, 10.233, 6.499], [3.674, 7.267, 7.27], [4.546, 1.552, 12.61], [10.28, 2.947, 6.099], [0.95, 6.938, 10.863], [8.507, 6.003, 11.869], [1.808, 9.852, 11.596], [8.212, 3.044, 10.727], [1.808, 2.381, 12.01], [0.056, 8.493, 7.155], [9.87, 8.713, 5.702], [5.707, 1.12, 11.536], [2.292, 10.254, 13.072], [1.996, 5.773, 11.253], [3.796, 3.974, 12.137], [9.987, 6.486, 11.381], [7.188, 8.427, 15.022], [9.252, 5.818, 6.152], [8.962, 2.128, 6.637], [5.846, 8.272, 10.316], [8.741, 8.567, 15.438], [9.746, 4.379, 5.508], [3.961, 7.389, 8.866], [6.796, 8.162, 7.413], [7.65, 5.815, 6.557], [4.055, 0.388, 7.992], [0.745, 3.134, 7.414], [2.91, 10.109, 10.41], [5.339, 6.452, 22.233], [8.683, 4.042, 19.72], [4.99, 10.318, 18.437], [8.88, 5.568, 18.372], [5.338, 2.568, 23.706], [6.982, 8.275, 19.671], [3.588, 3.864, 23.336], [0.983, 10.058, 14.638], [1.839, 2.569, 23.709], [7.09, 9.115, 23.334], [10.589, 0.086, 21.948], [7.088, 2.615, 21.752], [7.46, 4.65, 17.071], [5.341, 7.82, 23.704], [5.338, 10.261, 23.758], [1.559, 0.681, 16.152], [3.587, 2.614, 21.752], [1.586, 5.363, 17.995], [3.589, 9.115, 23.334], [6.992, 9.954, 18.395], [7.086, 3.864, 23.336], [10.46, 2.902, 19.587], [7.36, 6.94, 18.138], [1.476, 4.258, 19.695], [3.589, 0.087, 21.944], [5.498, 1.448, 19.974], [8.837, 6.451, 22.234], [10.592, 7.865, 21.748], [9.856, 8.932, 14.207], [8.809, 1.45, 20.053], [10.589, 9.112, 23.335], [1.657, 1.512, 19.99], [3.59, 5.337, 21.947], [8.909, 6.668, 20.129], [3.017, 9.433, 18.741], [1.838, 6.451, 22.232], [8.808, 9.186, 19.85], [10.286, 4.171, 17.77], [10.452, 1.617, 17.972], [8.839, 7.82, 23.705], [8.838, 10.261, 23.763], [7.086, 2.709, 19.656], [5.326, 5.996, 15.891], [5.215, 9.19, 20.142], [10.59, 2.612, 21.754], [8.944, 0.083, 18.346], [10.501, 7.987, 19.698], [1.794, 0.474, 18.228], [7.544, 2.062, 17.723], [5.34, 1.201, 22.234], [3.59, 7.864, 21.75], [1.838, 5.01, 23.759], [5.338, 5.011, 23.761], [5.636, 5.92, 17.96], [1.839, 1.201, 22.236], [8.84, 2.57, 23.709], [1.316, 5.348, 15.868], [5.466, 6.613, 20.077], [8.835, 5.01, 23.762], [7.087, 5.337, 21.946], [1.835, 7.028, 20.04], [7.092, 7.865, 21.749], [1.838, 7.819, 23.703], [7.091, 0.089, 21.946], [1.84, 10.26, 23.762], [3.737, 7.739, 19.586], [10.588, 3.865, 23.338], [5.006, 7.983, 17.875], [4.968, 10.204, 16.328], [5.788, 4.107, 18.988], [8.841, 1.202, 22.237], [10.586, 5.337, 21.948], [4.618, 8.247, 15.163], [1.993, 8.443, 15.11], [0.352, 9.609, 18.585], [5.257, 8.259, 12.968], [0.554, 2.91, 15.892], [4.144, 1.325, 15.477], [3.618, 3.183, 19.427], [3.666, 1.322, 18.032], [0.474, 0.262, 11.315], [2.968, 2.697, 14.361], [7.249, 6.035, 14.876], [8.638, 2.938, 15.425], [3.611, 4.677, 15.555], [9.088, 9.756, 16.494], [0.655, 6.739, 14.279], [6.048, 2.955, 15.558], [7.517, 2.713, 13.707], [10.543, 6.726, 18.127]]}, "run_times": ["melt and quench of 2 cells with the learned potential PET-MAD, 64 runs (162 atoms): 2,483 to 5,645 s each on 4 vCPUs (AMD EPYC, Intel Xeon).", "r²SCAN relaxation, 117 runs (162 atoms): 129 to 1,489 s each on 16 vCPUs (AMD EPYC, Intel Xeon).", "HSE06 single point, 3 runs (162 atoms): 426 to 849 s each on 16 vCPUs (AMD EPYC, Intel Xeon)."]}